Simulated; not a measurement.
{"material": "amorphous SiO₂/largely crystalline HfO₂ with an oxide layer of 75% Dy and 25% Ce", "family": "dipole layers between amorphous silica and largely crystalline hafnia", "design": {"dopant": "Ce", "codopant": "Dy", "share": 75}, "added_cations_1e14_per_cm2": {"Ce": 1.81, "Dy": 5.44}, "method": "Learned potentials made this structure. NEP89 quenched the two films, and PET-MAD relaxed them, and then, with every mass set to 25 u, melted the middle of the stack at 5000 K, held it at 3200 K for 4.5 ps, cooled it to 1400 K in 9 ps and then to 100 K, and relaxed it. r²SCAN in our DFT code at 500 eV (PAW, Γ point, dipole correction) then relaxed it for up to 12 steps, towards 0.12 eV/Å. Atoms tagged 0 stayed where the potentials put them, and those tagged 2 moved as one body. The undoped stacks' and crystalline oxides' values were calculated beforehand in our DFT code, with the same PAW files. A threshold shift is the vacuum step of a blank, which is the same stack with a layer of HfO₂, less this stack's. The learned potential is poor for open 4f shells, so it melted Y in place of Dy, and only the DFT relaxation tells the two apart. There Dy is trivalent, with its 4f electrons held in the core, so their levels are left out of the gap.", "check_against_measurements": "This method missed its check: for six elements, differences between mean shifts were 0.32 V off, where 0.25 was allowed and predicting no change gives 0.44. That supports a large change's direction, and not its size. The other quantities are unchecked. No measured shift was compared for Ce. Measured with Dy alone, in other stacks: about −0.25 V from a 1 nm cap, of which an unknown share reached the interface (Van Elshocht et al., Journal of Vacuum Science and Technology B 27, 209, 2009).", "limits": "There is no silicon channel, gate metal or fixed charge, and the layer was put at the interface by hand. The potentials have no explicit long-range electrostatics. PET-MAD's energies favour large dipoles more than r²SCAN's do, so it probably exaggerates differences between layers. The slab's free faces can set its gap. The melt's height is fixed by an assumed volume for each oxide, which the added thickness mostly repeats.", "note": "This is one small glass. Its step scatters from glass to glass by 0.6 to 1.2 V, depending on the layer, so only the mean of many is a prediction. A state's shares are as our DFT code divides it among the atoms, and another division would give other shares.", "caution": "Some of these results are doubtful; see the notes after them.", "zero_of_the_shifts": "The blank only adds HfO₂ to HfO₂, which should shift nothing, yet its vacuum step lies 0.26 ± 0.05 V from that of the stack with no layer, for an unknown cause. So the zero of these shifts is unsure by about that much, and those from the blank were mostly more negative than the measured ones.", "threshold_shift_of_all_cells_V": {"mean": -0.515, "standard_error": 0.065, "cells": 123, "mean_from_the_stack_with_no_layer": -0.246}, "r2SCAN": {"vacuum_step_hafnia_less_silica_eV": -1.412, "slab_gap_eV": 2.072, "highest_filled_state_shares": {"O": 0.92, "Si": 0.01, "Hf": 0.03, "Ce": 0.04, "Dy": 0.0}, "lowest_empty_state_shares": {"O": 0.03, "Si": 0.0, "Hf": 0.0, "Ce": 0.96, "Dy": 0.0}, "threshold_shift_V": -0.01, "largest_force_left_eV_per_angstrom": 0.095, "dopants": {"Ce": {"effective_coordination_number": 4.19, "oxygen_bond_angstrom": 2.205, "share_of_its_oxygens_on_Si": 0.4, "share_of_its_oxygens_on_Hf": 0.3}, "Dy": {"effective_coordination_number": 5.29, "oxygen_bond_angstrom": 2.251, "share_of_its_oxygens_on_Si": 0.43, "share_of_its_oxygens_on_Hf": 0.61}}, "Si_O_Si_bridges": 41, "oxygens_on_one_Si": 14, "O_O_bonds": 0}, "structure_from_the_learned_potentials": {"cell_angstrom": [10.5, 10.5, 29.0], "elements": "O O Si O O O O O O Si Si O Si Si Si O O O Si O O O Si O O O Si Si O O Si O O O Si O Si O O Si O O O O O Si O Si O Si Si O O Si Si Si O O O O O Si O O O O Si Si O O O O Hf Hf O Hf O O Hf O Hf O O Hf Hf O Hf O Hf O O O O O O Hf O O O O O Hf O Hf O O Hf Hf O O Hf O O O O O O O O O Hf O O O O Hf O O Hf Hf Hf O O Hf O Hf Hf O O O O O Hf O Ce O O Ce Dy O O O O Dy O O O O Dy O Dy Dy O Dy O", "tags": "100001000111110101000100000111101001000111011101100111001001000100101010111212121111222121222211111122111121212122212122121122121111222222221122111111111111111111111", "positions_angstrom": [[5.426, 4.465, 10.058], [2.27, 1.735, 8.268], [4.449, 5.534, 6.07], [8.019, 7.15, 5.077], [8.524, 3.012, 6.302], [8.604, 4.844, 10.878], [5.318, 6.712, 5.329], [0.569, 9.319, 8.517], [6.514, 10.289, 7.568], [2.989, 0.778, 9.386], [8.31, 4.779, 12.497], [1.898, 5.202, 13.314], [6.638, 10.404, 13.072], [0.944, 0.389, 11.837], [6.81, 8.898, 8.385], [10.29, 7.346, 14.196], [5.598, 1.404, 5.704], [8.341, 8.978, 8.99], [6.651, 0.181, 5.969], [6.735, 7.722, 7.275], [9.37, 0.597, 7.721], [5.453, 0.077, 11.969], [8.494, 4.187, 7.414], [1.124, 5.967, 8.193], [9.398, 8.479, 6.768], [2.342, 7.92, 7.046], [1.857, 1.486, 6.68], [9.621, 3.84, 10.073], [4.531, 1.073, 9.821], [9.587, 4.414, 13.421], [8.544, 1.086, 11.213], [7.057, 4.287, 8.115], [5.546, 5.277, 14.479], [2.818, 5.676, 5.976], [5.484, 4.293, 8.459], [3.008, 4.967, 10.13], [4.62, 2.615, 6.202], [8.17, 0.663, 5.533], [8.886, 5.684, 6.998], [4.292, 4.942, 11.142], [1.183, 9.53, 12.705], [2.052, 5.886, 17.916], [1.88, 10.378, 6.448], [4.415, 3.83, 12.397], [0.592, 4.404, 10.316], [1.537, 5.648, 9.84], [4.791, 5.529, 7.665], [2.854, 5.39, 16.553], [5.85, 9.14, 9.69], [1.972, 9.331, 7.681], [1.638, 6.504, 6.726], [9.289, 2.429, 10.795], [7.285, 8.937, 12.855], [5.591, 3.896, 13.54], [9.27, 1.555, 6.398], [6.573, 7.714, 5.655], [6.999, 3.821, 12.716], [0.367, 1.914, 6.121], [4.869, 4.063, 5.47], [7.265, 0.807, 10.238], [4.868, 2.918, 7.804], [9.285, 6.987, 6.116], [3.149, 9.836, 8.673], [5.585, 2.87, 14.815], [9.59, 3.572, 8.442], [6.321, 9.27, 5.183], [5.753, 0.15, 10.365], [9.541, 9.507, 8.024], [1.999, 0.659, 10.649], [3.066, 2.214, 5.883], [1.42, 6.893, 10.861], [0.346, 6.641, 5.725], [4.464, 1.911, 19.399], [8.175, 10.261, 19.246], [9.919, 0.518, 20.267], [3.095, 0.745, 22.385], [6.792, 1.302, 20.152], [8.344, 9.837, 21.907], [4.933, 5.635, 19.219], [6.593, 7.432, 23.92], [0.297, 0.401, 16.246], [9.833, 0.032, 11.304], [8.592, 3.988, 19.097], [9.223, 3.749, 17.132], [10.094, 5.993, 22.397], [3.09, 4.619, 23.87], [8.348, 3.328, 23.493], [3.161, 5.759, 20.274], [4.846, 8.58, 23.491], [4.296, 4.833, 17.223], [1.346, 7.109, 22.104], [4.843, 1.863, 22.1], [4.845, 7.111, 22.102], [3.092, 9.869, 23.853], [6.667, 5.825, 17.752], [8.484, 6.256, 19.002], [1.308, 0.927, 18.034], [6.704, 10.251, 17.83], [9.391, 5.881, 17.205], [9.206, 0.348, 17.666], [10.093, 7.431, 23.919], [3.095, 5.992, 22.397], [7.277, 7.57, 15.416], [1.275, 10.408, 19.784], [3.913, 8.536, 13.708], [8.061, 8.223, 18.971], [6.594, 5.995, 22.394], [8.764, 6.354, 15.017], [10.098, 2.178, 23.913], [4.116, 1.717, 17.528], [8.345, 8.583, 23.492], [1.628, 9.414, 15.929], [8.35, 4.587, 21.914], [1.349, 1.863, 22.095], [1.34, 9.834, 21.906], [5.621, 3.581, 19.4], [6.597, 9.875, 23.863], [4.584, 7.442, 18.543], [4.85, 9.836, 21.907], [10.099, 4.621, 23.871], [1.438, 4.863, 19.614], [3.094, 2.175, 23.92], [6.772, 5.704, 20.277], [4.334, 9.216, 16.494], [4.84, 4.585, 21.914], [4.844, 3.328, 23.495], [2.157, 4.078, 15.921], [6.595, 4.622, 23.865], [2.249, 2.552, 17.342], [6.149, 4.253, 16.296], [7.343, 3.381, 20.362], [3.149, 0.624, 20.253], [8.343, 7.112, 22.102], [10.096, 0.744, 22.387], [6.594, 2.181, 23.916], [1.345, 8.578, 23.491], [6.594, 0.746, 22.388], [3.097, 7.429, 23.923], [10.094, 9.873, 23.862], [8.346, 1.862, 22.1], [10.194, 5.898, 20.141], [9.277, 10.325, 15.047], [1.347, 3.327, 23.493], [1.345, 4.583, 21.912], [3.536, 10.207, 14.919], [8.027, 4.556, 15.582], [0.583, 3.649, 18.197], [2.066, 7.091, 13.037], [6.194, 8.187, 17.289], [2.948, 6.694, 15.662], [1.276, 8.715, 18.996], [7.856, 6.24, 13.104], [2.883, 3.209, 19.291], [5.808, 7.277, 13.435], [7.896, 0.942, 12.725], [10.062, 2.433, 15.896], [6.062, 0.087, 14.559], [0.879, 1.666, 12.779], [0.901, 3.331, 14.061], [4.492, 6.359, 11.902], [2.633, 8.096, 17.465], [7.509, 0.856, 16.12], [7.322, 2.783, 17.134], [9.505, 9.146, 13.296], [1.976, 1.486, 15.523]]}, "structure_after_r2SCAN": {"cell_angstrom": [10.5, 10.5, 29.0], "elements": "O O Si O O O O O O Si Si O Si Si Si O O O Si O O O Si O O O Si Si O O Si O O O Si O Si O O Si O O O O O Si O Si O Si Si O O Si Si Si O O O O O Si O O O O Si Si O O O O Hf Hf O Hf O O Hf O Hf O O Hf Hf O Hf O Hf O O O O O O Hf O O O O O Hf O Hf O O Hf Hf O O Hf O O O O O O O O O Hf O O O O Hf O O Hf Hf Hf O O Hf O Hf Hf O O O O O Hf O Ce O O Ce Dy O O O O Dy O O O O Dy O Dy Dy O Dy O", "tags": "100001000111110101000100000111101001000111011101100111001001000100101010111212121111222121222211111122111121212122212122121122121111222222221122111111111111111111111", "positions_angstrom": [[5.43, 4.466, 10.044], [2.27, 1.735, 8.268], [4.449, 5.534, 6.07], [8.019, 7.15, 5.077], [8.524, 3.012, 6.302], [8.629, 4.972, 10.679], [5.318, 6.712, 5.329], [0.569, 9.319, 8.517], [6.514, 10.289, 7.568], [2.98, 0.781, 9.365], [8.294, 4.886, 12.277], [1.946, 5.18, 12.945], [6.606, 10.383, 12.87], [0.828, 0.31, 11.681], [6.81, 8.898, 8.385], [10.353, 7.254, 14.006], [5.598, 1.404, 5.704], [8.34, 8.975, 8.991], [6.651, 0.181, 5.969], [6.735, 7.722, 7.275], [9.37, 0.597, 7.721], [5.374, 0.195, 11.868], [8.494, 4.187, 7.414], [1.124, 5.967, 8.193], [9.398, 8.479, 6.768], [2.342, 7.92, 7.046], [1.857, 1.486, 6.68], [9.636, 3.87, 10.034], [4.513, 1.133, 9.732], [9.571, 4.536, 13.215], [8.487, 1.145, 11.129], [7.057, 4.287, 8.115], [5.592, 5.218, 14.297], [2.818, 5.676, 5.976], [5.484, 4.293, 8.459], [3.0, 4.948, 10.046], [4.62, 2.615, 6.202], [8.17, 0.663, 5.533], [8.886, 5.684, 6.998], [4.251, 4.916, 11.079], [1.039, 9.388, 12.419], [2.013, 5.886, 17.428], [1.88, 10.378, 6.448], [4.392, 3.77, 12.288], [0.624, 4.36, 10.316], [1.532, 5.629, 9.801], [4.791, 5.529, 7.665], [2.865, 5.366, 16.115], [5.829, 9.169, 9.668], [1.972, 9.331, 7.681], [1.638, 6.504, 6.726], [9.228, 2.519, 10.826], [7.183, 8.935, 12.488], [5.639, 3.86, 13.344], [9.27, 1.555, 6.398], [6.573, 7.714, 5.655], [7.014, 3.896, 12.466], [0.367, 1.914, 6.121], [4.869, 4.063, 5.47], [7.221, 0.882, 10.137], [4.868, 2.918, 7.804], [9.285, 6.987, 6.116], [3.149, 9.836, 8.673], [5.704, 2.762, 14.547], [9.59, 3.572, 8.442], [6.321, 9.27, 5.183], [5.722, 0.208, 10.269], [9.541, 9.507, 8.024], [1.989, 0.659, 10.619], [3.066, 2.214, 5.883], [1.381, 6.912, 10.75], [0.346, 6.641, 5.725], [4.521, 1.878, 18.936], [8.206, 10.236, 18.758], [9.913, 0.574, 19.752], [3.063, 0.772, 21.859], [6.72, 1.33, 19.674], [8.313, 9.864, 21.38], [4.875, 5.594, 18.792], [6.562, 7.459, 23.393], [0.362, 0.333, 15.703], [9.729, 0.045, 11.096], [8.652, 4.007, 18.686], [9.274, 3.667, 16.731], [10.063, 6.02, 21.87], [3.059, 4.646, 23.344], [8.316, 3.355, 22.966], [3.104, 5.8, 19.781], [4.814, 8.607, 22.964], [4.261, 4.792, 16.823], [1.314, 7.136, 21.578], [4.812, 1.89, 21.573], [4.813, 7.138, 21.575], [3.061, 9.896, 23.327], [6.69, 5.808, 17.319], [8.465, 6.252, 18.554], [1.328, 0.899, 17.513], [6.761, 10.306, 17.383], [9.448, 5.848, 16.815], [9.302, 0.174, 17.17], [10.061, 7.458, 23.393], [3.063, 6.019, 21.87], [7.343, 7.582, 15.113], [1.258, 10.41, 19.269], [3.938, 8.612, 13.409], [8.032, 8.216, 18.525], [6.562, 6.022, 21.867], [8.809, 6.299, 14.805], [10.067, 2.205, 23.387], [4.154, 1.685, 17.069], [8.313, 8.61, 22.965], [1.738, 9.387, 15.437], [8.318, 4.614, 21.387], [1.317, 1.89, 21.568], [1.308, 9.861, 21.38], [5.672, 3.585, 18.763], [6.565, 9.902, 23.336], [4.588, 7.387, 18.097], [4.818, 9.862, 21.381], [10.068, 4.648, 23.344], [1.415, 4.86, 19.139], [3.063, 2.202, 23.393], [6.744, 5.675, 19.793], [4.355, 9.236, 16.194], [4.809, 4.612, 21.388], [4.812, 3.355, 22.968], [2.134, 4.066, 15.502], [6.564, 4.648, 23.338], [2.288, 2.53, 16.915], [6.186, 4.141, 16.089], [7.333, 3.396, 19.856], [3.126, 0.632, 19.732], [8.312, 7.139, 21.576], [10.065, 0.77, 21.86], [6.563, 2.208, 23.389], [1.313, 8.605, 22.965], [6.563, 0.773, 21.862], [3.066, 7.456, 23.396], [10.062, 9.9, 23.335], [8.314, 1.89, 21.574], [10.184, 5.918, 19.665], [9.34, 10.165, 14.566], [1.316, 3.354, 22.966], [1.313, 4.61, 21.385], [3.65, 10.323, 14.606], [8.019, 4.48, 15.282], [0.617, 3.583, 17.776], [2.099, 7.131, 12.879], [6.206, 8.236, 16.911], [3.02, 6.664, 15.214], [1.242, 8.712, 18.506], [7.871, 6.363, 12.837], [2.946, 3.226, 18.85], [5.792, 7.284, 13.279], [7.817, 0.986, 12.627], [10.041, 2.337, 15.461], [6.104, -0.069, 14.389], [0.735, 1.542, 12.668], [0.904, 3.378, 13.676], [4.466, 6.336, 11.813], [2.659, 8.074, 17.029], [7.683, 0.844, 15.654], [7.455, 2.672, 16.846], [9.4, 8.841, 12.898], [2.056, 1.494, 15.088]]}, "notes_on_the_results": {"known_limit": "Where our DFT code holds a lanthanide's 4f shell in the core, it uses pslibrary's PAW files with an added f projector. That projector was set by agreement with VASP, so a repeat in VASP isn't wholly independent. "}, "run_times": ["melt and quench of 2 cells with the learned potential PET-MAD, 64 runs (165 atoms): 2,135 to 6,013 s each on 4 vCPUs (AMD EPYC, Intel Xeon).", "r²SCAN relaxation in our DFT code, 128 runs (165 atoms): 300 to 4,334 s each on 16 vCPUs (AMD EPYC, Intel Xeon).", "HSE06 single point in our DFT code, 4 runs (165 atoms): 596 to 1,143 s each on 16 vCPUs (AMD EPYC, Intel Xeon)."]}